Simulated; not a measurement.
{"formula": "Na3MgIn3Cl8", "space_group": "R-3m", "property": "relaxed structure and formation energy", "method": {"name": "r²SCAN+rVV10", "program": "dft"}, "notes": ["A learned potential took the relaxation's first steps, and DFT finished it. No distortion of lower symmetry was looked for, except any that an order of spins or orbitals brings, so the crystal may be unstable against one.", "The hull is built from a list of measured and predicted phases of these elements, in the same method. Most of those were relaxed by a learned potential and then loosely by DFT, which in a few left the potential's cell as it was.", "A label such as Cl1 counts that element's sites, in the structure's order.", "The formation energy is relative to bcc Na, hcp Mg, fcc In and Cl₂ molecules.", "Our list of phases has no other structure of this formula, so none was compared.", "The gap of a halide in r²SCAN+rVV10 is typically 25 to 35% too narrow, by our tests."], "structure": {"cell": {"a": 7.91, "c": 22.26}, "sites": [["Na", "9d", 0.5, 0, 0.5], ["Mg", "3b", 0, 0, 0.5], ["In", "9e", 0.5, 0, 0], ["Cl", "6c", 0, 0, 0.2359], ["Cl", "18h", 0.1522, 0.8478, 0.5647]], "relaxed_in": "r²SCAN+rVV10", "before_relaxation": {"source": "a calculated one from the Alexandria database", "space_group": "R-3m", "cell": {"a": 8.176, "c": 22.295}, "sites": [["Na", "9d", 0.5, 0, 0.5], ["Mg", "3b", 0, 0, 0.5], ["In", "9e", 0.5, 0, 0], ["Cl", "6c", 0, 0, 0.2366], ["Cl", "18h", 0.1495, 0.8505, 0.5645]]}}, "values": {"formation_energy_eV_per_atom": -1.658, "energy_above_hull_meV_per_atom": 52, "cohesive_energy_eV_per_atom": 3.23, "band_gap_eV": 2.54, "gap_is_direct": false, "least_direct_gap_eV": 2.95, "density_g_per_cm3": 2.98, "volume_Å3_per_atom": 26.8, "magnetic_order": "none", "dimensions_of_bonding": 3, "is_polar": false, "nearest_neighbours_Å": {"Mg–Cl": 2.53, "Na–Cl": 2.76, "In–Cl": 3.15}, "neighbours": {"Na": "6 Cl (2 at 2.76 and 4 at 2.79 Å) [NaCl₆ octahedron, angles 79 to 101°]", "Mg": "6 Cl at 2.53 Å [MgCl₆ octahedron]", "In": "6 Cl (2 at 3.15 and 4 at 3.16 Å)", "Cl1": "3 Na at 2.76 Å and 3 In at 3.15 Å", "Cl2": "1 Mg at 2.53 Å, 2 Na at 2.79 Å and 2 In at 3.16 Å"}, "shortest_distances_of_other_pairs_Å": {"Na–Na": 3.95, "Na–Mg": 3.95, "In–In": 3.95}, "lowest_mixture_of_other_formulas": [{"formula": "Na6MgCl8", "space_group": "Fm-3m", "share_of_atoms": 0.5, "formation_energy_eV_per_atom": -2.165, "structure_is_from": "the Materials Project"}, {"formula": "In7Cl9", "space_group": "Pa-3", "share_of_atoms": 0.296, "formation_energy_eV_per_atom": -1.137, "structure_is_from": "the Materials Project"}, {"formula": "MgInCl3", "space_group": "Pnma", "share_of_atoms": 0.167, "formation_energy_eV_per_atom": -1.744, "structure_is_by_analogy": true}, {"formula": "In", "share_of_atoms": 0.037}], "energy_above_that_mixture_meV_per_atom": 52}, "notes_on_the_results": {"notes": ["Through its 6 Cl, Na shares edges with 4 Na, 2 Mg and 4 In, and corners with 6 In. Through its 6 Cl, Mg shares edges with 6 Na and 6 In. Through its 6 Cl, In shares edges with 4 Na, 2 Mg and 4 In, and corners with 6 Na.", "No moments survive from a start with parallel spins.", "The band gap is indirect, from the zone-boundary point k = (0, 0, 1.5) to Γ. The least direct gap lies at the zone-boundary point k = (0, 0, 1.5). Here k is in the reciprocal axes of the conventional cell."], "on_the_method": {"known_error": "On compounds with a large volume per atom in our tests, it missed measured formation enthalpies by 0.06 eV per atom and volumes by 1.7% on average. Its competing phases and elements may have used any of our builds. Put on one zero, their energies agreed within 0.13 meV per atom in nine of ten, but about one magnetic run in fifty ended in another state."}}, "run_times": {"relaxation_and_ground_state": ["The learned potential PET-MAD, first guess at the structure, which DFT may not use (15 atoms): 9 s on 4 vCPUs (Intel Xeon).", "r²SCAN+rVV10 single point (15 atoms, 25 k-points, spin-polarised): 15 s on 4 vCPUs (Intel Xeon).", "r²SCAN+rVV10 relaxation (15 atoms, 25 k-points, 6 steps): 18 s on 4 vCPUs (Intel Xeon).", "r²SCAN+rVV10 relaxation (15 atoms, 100 k-points, 2 steps): 12 s on 16 vCPUs (Intel Xeon).", "r²SCAN+rVV10 single point with band energies (15 atoms, 25 k-points, bands at 38 k-points): 8 s on 16 vCPUs (Intel Xeon).", "r²SCAN+rVV10 single point with band energies (15 atoms, 25 k-points, bands at 6 k-points): 10 s on 4 vCPUs (Intel Xeon).", "Together these used 8.8 vCPU-minutes."]}}